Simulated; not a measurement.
{"formula": "PaAsTe", "space_group": "I4/mmm", "property": "band gap", "method": {"name": "HSE06, without phonons or spin–orbit coupling", "program": "our DFT code", "known_error": "In our tests HSE06 left no gap in two magnets that are measured to have one of about 1 eV or more."}, "notes": ["The calculation keeps the crystal's symmetry, so it could miss a gap that needs orbitals or charges to order, or atoms to pair.", "The remaining notes are on the crystal's structure and ground state.", "Few compounds of Pa have been made, so a missing competing phase is likelier than usual.", "A partly filled 5f shell has several states in r²SCAN, and a calculation can end in one that is up to 0.1 eV per atom above the lowest, with another gap and another ranking of the magnetic orders. In our tests, r²SCAN's volumes for metals with moments on uranium, plutonium or americium ran from 6% too small to 15% too large.", "The ground state's moments on protactinium are the spins alone, without the orbital moments that spin–orbit coupling brings. The real moments on protactinium, and their order, may be quite different, and in many such metals they vanish.", "DFT can miss strong correlation in the 5f bands of protactinium, so the real states at the Fermi level may be quite different."], "caution": "Some of these results are doubtful; see the notes after them.", "structure": {"cell": {"a": 4.231, "c": 16.86}, "sites": [["Pa", "4e", 0, 0, 0.1158], ["As", "4c", 0, 0.5, 0], ["Te", "4e", 0, 0, 0.3141]], "relaxed_in": "r²SCAN+rVV10", "starting_structure": "a calculated one from the Alexandria database"}, "values": {"band_gap_eV": 0.0, "sizes_of_the_largest_moments_within_atomic_spheres_μB": {"Pa": 0.81}}, "ground_state": {"method": "r²SCAN+rVV10", "program": "our DFT code", "energy_above_hull_meV_per_atom": 0, "band_gap_eV": 0.0, "band_gap_with_spin_orbit_eV": 0.0, "magnetic_order": "antiferromagnetic"}, "notes_on_the_results": {"notes": ["HSE06's state is the lower of two that were found with the d or f orbitals filled differently, by 21 meV per atom.", "The remaining notes are on the crystal's structure and ground state.", "An estimate puts this formula's other structure higher. It rests on a stored DFT result in VASP's r²SCAN+rVV10, shifted by a fit to the scale of our DFT code's r²SCAN+rVV10. Only the shift depends on a structure that a learned potential relaxed.", "DFT often gives a metal weak moments that the real one lacks, so this one's may not be real.", "Spin–orbit coupling takes the ground state's density of states at the Fermi level from 0.74 to 0.96 per eV per atom. So large a change may come from a sharp peak, and is then unreliable.", "Spin–orbit coupling takes the ground state's largest spin moment from 0.46 to 0.30 μB."]}, "run_times": {"this_property": ["Our DFT code, HSE06 single point with band energies, 2 runs (12 atoms, 80 k-points, bands at 12 k-points, spin-polarised): 42 to 43 min each on 32 vCPUs (Intel Xeon).", "Our DFT code, PBEsol+U single point, 3 runs (12 atoms, 10 k-points, spin-polarised): 15 s to 1.9 min each on 4 vCPUs (Intel Xeon), summing to 2.5 min.", "Our DFT code, PBEsol+U search for the lowest filling of the orbitals (12 atoms, 10 k-points, spin-polarised, light settings): 2.6 min on 4 vCPUs (Intel Xeon).", "Together these used 46 vCPU-hours."]}}